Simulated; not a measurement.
{"formula": "IrPdGe2", "space_group": "P2_1/m", "property": "optical response and colour of a metal", "method": {"name": "r²SCAN", "program": "dft", "known_error": "In our tests on 21 metals, its reflectance near 633 nm missed the measured one by 4 percentage points in the median, but by 19 to 28 in copper, TiN and AuAl₂, and in an earlier test by 38 in VN."}, "notes": ["The spectrum is that of independent particles, without local fields or spin–orbit coupling. The free electrons' damping isn't calculated, but taken as 0.1 eV. The transitions between bands are smeared by 0.1 eV, and their lifetimes, which would smooth peaks and dips, are left out.", "A reflectance is a flat surface's at normal incidence, and the colour is that of its mirror reflection in daylight. They and ε are means over polarisations. The film is free-standing and has that mean ε, and the sunlight is AM1.5G. The sphere is far smaller than the wavelength, and a value for a range is a mean over photon energy. The dip is the lowest clear local minimum from 390 to 750 nm, and its place is only rough.", "The lowest plasmon is taken as the first energy at which ε₁ rises through zero with an ε₂ under 2, or under 5 if that zero is sharp. The strongest peak of energy loss can lie far higher. Over 8 eV ε₁ often grazes zero, so the plasmon can be many eV wide, and another zero could have counted. Its energy hasn't been tested against measurement."], "caution": "The crystal's structure or ground state is in some doubt; see the notes after the results.", "structure": {"cell": {"a": 5.572, "b": 3.657, "c": 6.242, "beta": 90.4}, "sites": [["Ir", "2e", 0.0016, 0.25, 0.3001], ["Pd", "2e", 0.5027, 0.25, 0.2], ["Ge", "2e", 0.1745, 0.25, 0.9192], ["Ge", "2e", 0.7045, 0.25, 0.5856]], "relaxed_in": "r²SCAN", "starting_structure": "a calculated one from the Open Quantum Materials Database"}, "values": {"unscreened_plasma_energy_of_free_electrons_eV": 3.83, "least_unscreened_plasma_energy_over_polarisations_eV": 2.82, "polarisation_of_plasmon_and_onset": "in the direction in which the crystal conducts best", "lowest_plasmon_eV": 19.38, "interband_onset_eV": null, "reflectance_percent": {"450 nm": 47, "550 nm": 47, "633 nm": 45, "650 nm": 45}, "permittivity_at_633_nm": {"ε1": 7.3, "ε2": 15}, "dip_in_reflectance": {"wavelength_nm": 620, "reflectance_percent": 45}, "interband_ε2": {"0.5 eV": 37, "0.75 eV": 30, "1 eV": 23, "1.25 eV": 24, "1.5 eV": 20, "2 eV": 15, "3 eV": 15, "5 eV": 12}, "colour_CIELAB": {"L*": 74, "a*": -3, "b*": 0, "C*": 3}, "sunlight_absorbed_by_an_opaque_piece_percent": 49, "daylight_through_a_10_nm_film_percent": 26, "width_of_hyperbolic_range_eV": 0.0, "absorption_of_a_small_sphere_in_water_um2_per_um3": {"400 to 700 nm": 12, "700 to 1350 nm": 5.1}, "mean_interband_ε2_from_800_to_2500_nm": 27}, "ground_state": {"method": "r²SCAN", "program": "dft", "energy_above_hull_meV_per_atom": 0, "magnetic_order": "none"}, "notes_on_the_results": {"notes": ["The free electrons' plasma energy is 3.83 eV (5.1 along b, 3.2 nearly perpendicular to the ab plane and 2.8 at 4° from a). The plasmon is given for light polarised in the direction in which the crystal conducts best. That polarisation's ε₁ first rises through zero at 1.83 eV, but with an ε₂ of 17 that is too damped to count as a plasmon. The lowest zero that is sharp, or has little loss, is the plasmon at 19.38 eV.", "Up to 8 eV, the mean ε₂ of the transitions between bands has a local peak of 40 at 0.6 eV. For light polarised in the direction in which the crystal conducts best, the ε₂ of the transitions between bands is already over 1 at 0.3 eV, the lowest energy that is looked at, so no onset is given. A clear window, in which it stays under 1 just above the plasmon, is looked for only where the plasmon lies under 5 eV.", "At 633 nm, depending on the polarisation, the reflectance runs from 40 to 48%, a contrast of 8 points.", "The absorption of a small sphere of it in water has no strong, clear peak between 0.5 and 5 eV, but rises to 41 μm² per μm³ by 5 eV. The sphere's plasmon needs ε₁ near −3.5 and a small ε₂.", "From 0.44 eV to 1.83 eV, ε₁ is negative for one polarisation and positive for another, and that is the widest of several such stretches. But to count as hyperbolic it has to be larger in size than ε₂ in both, and no such range is 0.05 eV wide. Within that stretch it comes nearest at 0.89 eV, where ε is −22 + 36i along b and 7.4 + 12i along a.", "The remaining notes are on the crystal's structure and ground state.", "Learned potentials relaxed some other structures of this formula and put them higher, and DFT didn't calculate them, so one may still be lower."]}, "run_times": {"this_property": ["r²SCAN single point with independent-particle optics (8 atoms, 448 k-points, 112-point k-mesh for the optics, 123 bands, k·p interpolation between the k-points): 97 s on 4 vCPUs (AMD EPYC)."]}}